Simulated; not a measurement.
{"formula": "CaCuAu3", "space_group": "I4mm", "property": "relaxed structure and formation energy", "method": {"name": "r²SCAN", "program": "dft", "known_error": "On alloys and other crystals with few anions or none in our tests, it missed measured formation enthalpies by 0.05 eV per atom and volumes by 1.5% on average. Its competing phases and elements may have used any of our builds. Put on one zero, their energies agreed within 0.13 meV per atom in nine of ten, but about one magnetic run in fifty ended in another state."}, "notes": ["A learned potential took the relaxation's first steps, and DFT finished it. No distortion of lower symmetry was looked for, except any that an order of spins or orbitals brings, so the crystal may be unstable against one.", "The values with spin–orbit coupling rest on a further run, with no atom moved. All the others leave it out.", "The hull is built from a list of measured and predicted phases of these elements, in the same method. Most of those were relaxed by a learned potential and then loosely by DFT, which in a few left the potential's cell as it was.", "In our tests the cohesive energies of 22 transition metals missed by 0.4 eV per atom on average, and a compound carries its elements' errors in proportion.", "The states at the Fermi level are averaged over about 0.1 eV.", "A label such as Au1 counts that element's sites, in the structure's order.", "The formation energy is relative to fcc Ca, fcc Cu and fcc Au.", "Our list of phases has no other structure of this formula, so none was compared."], "values": {"formation_energy_eV_per_atom": -0.404, "energy_above_hull_meV_per_atom": 91, "cohesive_energy_eV_per_atom": 3.65, "band_gap_eV": 0.0, "states_at_fermi_level_per_eV_per_atom": 0.4, "unenhanced_sommerfeld_coefficient_mJ_per_K2_per_mol_of_atoms": 0.95, "density_g_per_cm3": 11.6, "volume_Å3_per_atom": 19.89, "magnetic_order": "none", "formation_energy_with_spin_orbit_eV_per_atom": -0.409, "band_gap_with_spin_orbit_eV": 0.0, "states_at_fermi_level_with_spin_orbit_per_eV_per_atom": 0.38, "dimensions_of_bonding": 3, "is_polar": true, "nearest_neighbours_Å": {"Cu–Au": 2.44, "Ca–Cu": 3.12}, "neighbours": {"Ca": "4 Cu at 3.12 Å and 8 Au (4 at 3.16 and 4 at 3.40 Å)", "Cu": "5 Au (1 at 2.44 and 4 at 2.56 Å) and 4 Ca at 3.12 Å", "Au1": "1 Cu at 2.44 Å, 4 Au at 2.84 Å and 4 Ca at 3.16 Å", "Au2": "2 Cu at 2.56 Å (106° apart), 6 Au (2 at 2.84 and 4 at 2.89 Å) and 2 Ca at 3.40 Å"}, "lowest_mixture_of_other_formulas": [{"formula": "Ca2Au7", "space_group": "Cmcm", "share_of_atoms": 0.6, "formation_energy_eV_per_atom": -0.571, "structure_is_by_analogy": true}, {"formula": "CaAu2", "space_group": "Imma", "share_of_atoms": 0.2, "formation_energy_eV_per_atom": -0.763, "structure_is_from": "the Materials Project"}, {"formula": "Cu", "share_of_atoms": 0.2}], "energy_above_that_mixture_meV_per_atom": 91}, "structure": {"cell": {"a": 4.088, "c": 11.903}, "sites": [["Ca", "2a", 0, 0, 0], ["Cu", "2a", 0, 0, 0.4013], ["Au", "2a", 0, 0, 0.6063], ["Au", "4b", 0, 0.5, 0.2716]], "relaxed_in": "r²SCAN", "before_relaxation": {"source": "a calculated one from the Alexandria database", "space_group": "I4mm", "cell": {"a": 4.128, "c": 12.116}, "sites": [["Ca", "2a", 0, 0, 0], ["Cu", "2a", 0, 0, 0.4027], ["Au", "2a", 0, 0, 0.6068], ["Au", "4b", 0, 0.5, 0.272]]}}, "notes_on_the_results": {"notes": ["No lower state came from starting with parallel spins."]}, "run_times": {"relaxation_and_ground_state": ["The learned potential PET-MAD, first guess at the structure, which DFT may not use (5 atoms): 12 s on 4 vCPUs (AMD EPYC).", "r²SCAN single point, 5 runs (5 atoms): from 4 s (288 k-points, light settings) to 7 s (864 k-points) on 4 vCPUs (AMD EPYC), summing to 28 s.", "r²SCAN relaxation (5 atoms, 400 k-points, 5 steps): 16 s on 4 vCPUs (Intel Xeon).", "r²SCAN single point with band energies (5 atoms, 512 k-points, bands at 187 k-points): 13 s on 4 vCPUs (AMD EPYC).", "r²SCAN single point with density of states (5 atoms, 243 k-points, 1,944-point k-mesh for the density of states): 9 s on 4 vCPUs (AMD EPYC).", "r²SCAN+SOC single point with density of states (5 atoms, 243 k-points, 1,944-point k-mesh for the density of states): 20 s on 16 vCPUs (Intel Xeon).", "Together these used 11 vCPU-minutes."]}}